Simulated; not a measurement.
{"formula": "Nb2Fe3Zn", "space_group": "P6_3/mmc", "property": "electric field gradients and quadrupole couplings", "method": {"name": "r²SCAN", "program": "dft", "known_error": "In our tests on 74 crystals, none a known magnet or with a U, 83 quadrupole couplings lay typically 10% from the measured ones, but small ones can be far off, and in four salts with nearly degenerate d orbitals Fe's Mössbauer splittings were mostly 1.6 to 3 times too large."}, "notes": ["The gradients are for atoms at rest. Vzz is the tensor's principal value of largest size. A coupling is the size of eQVzz/h, for the isotope's tabulated quadrupole moment Q (Stone, IAEA, INDC(NDS)-0833, 2021).", "The gradients are those of the magnetic state, whose order, uneven filling of the orbitals or slight distortion can give a site a gradient or an asymmetry that the structure's symmetry forbids. Where it makes a site's atoms differ, the largest is given. An NQR line leaves out the hyperfine field of that order, which would split it.", "The remaining notes are on the crystal's structure and ground state.", "r²SCAN puts the magnetic metals Cr, Fe and Co too low in energy beside many of their compounds, so one that has been made can seem unstable, most of all where that element is among its competing phases.", "r²SCAN can give a metal moments that are too large, or that the real one lacks, and can choose the wrong order."], "caution": "Some of these results are doubtful; see the notes after them.", "values": {"sites": {"Nb": {"Vzz_1e21_V_per_m2": 0.69, "asymmetry": 0.0, "Vzz_axis": "along c (towards a neighbouring Nb)", "isotope": "93Nb", "quadrupole_coupling_size_MHz": 5.35, "highest_NQR_line_MHz": 0.891}, "Fe": {"Vzz_1e21_V_per_m2": -4.39, "asymmetry": 0.28}, "Zn": {"Vzz_1e21_V_per_m2": -2.76, "asymmetry": 0.0, "isotope": "67Zn", "quadrupole_coupling_size_MHz": 8.13, "highest_NQR_line_MHz": 2.44}}}, "structure": {"cell": {"a": 4.857, "c": 8.087}, "sites": [["Nb", "4f", "1/3", "2/3", 0.0619], ["Fe", "6h", 0.8293, 0.6586, 0.25], ["Zn", "2a", 0, 0, 0]], "relaxed_in": "r²SCAN", "starting_structure": "a calculated one from the Alexandria database"}, "ground_state": {"method": "r²SCAN", "program": "dft", "energy_above_hull_meV_per_atom": 22, "magnetic_order": "antiferromagnetic"}, "notes_on_the_results": {"notes": ["At Nb, a coarser mesh of k-points changes the gradient by 6%.", "By Löwdin's projections, Nb's d orbitals hold 4.54 electrons, and dxy + dx²−y² − (dxz + dyz)/2 − dz² is +0.05, with z along the axis of Vzz. These counts move charge from anions to cations, so they compare only between sites with like neighbours, and to about 0.03 electron. A positive imbalance makes Vzz more positive, but uneven p orbitals, which aren't counted, often outweigh it.", "At Fe and Zn, a coarser mesh of k-points may change the gradient by up to a quarter, or by 0.04 × 10²¹ V/m² where it is small."]}, "run_times": {"this_property": ["r²SCAN single point with electric field gradients, 2 runs (12 atoms, spin-polarised): 30 s (600 k-points) and 56 s (1,352 k-points) on 16 vCPUs (AMD EPYC).", "r²SCAN single point (12 atoms, 600 k-points, spin-polarised): 42 s on 16 vCPUs (AMD EPYC).", "Together these used 34 vCPU-minutes."]}}